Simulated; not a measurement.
{"formula": "Rb2KInH6", "space_group": "Fm-3m", "property": "effective masses", "method": {"name": "r²SCAN without spin–orbit coupling or phonons, as the bare bands' conductivity masses, averaged over each edge's carriers at 300 K", "program": "The DFT code and BoltzTraP2 26.3.1", "known_error": "We have no test on bands as narrow as its holes', whose masses depend strongly on the functional, and whose real carriers often hop as small polarons, while in our tests the electrons' masses of 12 semiconductors were 8% off HSE06's."}, "notes": ["The distance to the next band is the least at one k-point, among the states within 0.1 eV of the edge.", "The remaining notes are on the crystal's structure and ground state.", "The gap in r²SCAN is typically 20 to 30% too narrow, by our tests."], "caution": "Some of these results are doubtful; see the notes after them.", "values": {"electron_mass_mₑ": 0.38, "electron_density_of_states_mass_mₑ": 0.37, "effective_density_of_conduction_states_at_300_K_per_cm3": 5.7e+18, "conduction_bottom_at": "Γ", "distance_to_the_next_conduction_band_eV": 2.77, "hole_mass_mₑ": 9.5, "hole_density_of_states_mass_mₑ": 22, "effective_density_of_valence_states_at_300_K_per_cm3": 2.6e+21, "valence_top_at": "W", "distance_to_the_next_valence_band_eV": 0.0}, "structure": {"cell": {"a": 8.975}, "sites": [["Rb", "8c", 0.25, 0.25, 0.25], ["K", "4a", 0, 0, 0], ["In", "4b", 0.5, 0.5, 0.5], ["H", "24e", 0.2824, 0, 0]], "relaxed_in": "r²SCAN", "starting_structure": "a calculated one from the Alexandria database"}, "ground_state": {"method": "r²SCAN", "program": "dft", "energy_above_hull_meV_per_atom": 28, "magnetic_order": "none"}, "notes_on_the_results": {"notes": ["HSE06 puts the valence top at X, so the holes' masses may differ from these."]}, "run_times": {"this_property": ["r²SCAN single point with band energies, 4 runs (10 atoms, 4×4×4 k-mesh): from 6 s (bands at 20 k-points) to 10 s (bands at 57 k-points) on 4 vCPUs (Intel Xeon), summing to 35 s.", "r²SCAN single point with band energies, 2 runs (10 atoms, 4×4×4 k-mesh, bands at 320 k-points): 7 to 11 s each on 16 vCPUs (Intel Xeon).", "BoltzTraP2, band interpolation and Boltzmann transport (10 atoms, 3 bands, 171 irreducible k-points): 13 s on 4 vCPUs (AMD EPYC).", "Together these used 8.0 vCPU-minutes."]}}